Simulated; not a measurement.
{"formula": "Mg2SiS4", "space_group": "Pnma", "property": "point defect", "of": {"defect": "Si on Mg's site", "site": ["Mg", "4a", 0, 0, 0]}, "method": {"name": "HSE06 supercell at one k-point, with the atoms held where r²SCAN left them after a search in PBEsol, and corrected for its size", "program": "VASP 6.6.1, with our DFT code for the band gap and the permittivities, and pydefect 0.10.1 for the correction", "known_error": "This sort of defect wasn't checked systematically, but donors' levels deeper than 0.1 eV were 0.3 eV from measured ones on average, and anion vacancies' 0.5 eV."}, "notes": ["Only the nearest neighbours are listed, so longer bonds may be left out.", "The remaining notes are on the crystal's structure and ground state.", "The gap in r²SCAN is typically 20 to 30% too narrow, by our tests."], "caution": "Some of these results are doubtful; see the notes after them.", "values": {"host_band_gap_eV": 4.03, "stable_charges": [2, 1, 0], "transition_levels": [{"charges": "+2/+1", "above_valence_band_eV": 1.68, "below_conduction_band_eV": 2.35}, {"charges": "+1/0", "above_valence_band_eV": 1.85, "below_conduction_band_eV": 2.17}]}, "structure": {"cell": {"a": 12.722, "b": 7.434, "c": 5.926}, "sites": [["Mg", "4a", 0, 0, 0], ["Mg", "4c", 0.2312, 0.25, 0.4927], ["Si", "4c", 0.4105, 0.25, 0.9059], ["S", "4c", 0.065, 0.25, 0.739], ["S", "4c", 0.4078, 0.25, 0.2611], ["S", "8d", 0.1661, 0.5242, 0.2533]], "relaxed_in": "r²SCAN", "starting_structure": "a calculated one from the Materials Project"}, "ground_state": {"method": "r²SCAN", "program": "our DFT code", "energy_above_hull_meV_per_atom": 0, "magnetic_order": "none"}, "notes_on_the_results": {"notes": ["Charges from +2 to −2 were calculated, in a supercell of 56 atoms whose images lie 9.5 Å apart. There, at one mean-value k-point, away from Γ, VASP relaxed 18 defect structures with PBEsol, and then, with r²SCAN, the best at each charge that the defect held. A relaxation stops, often at its first step in the second functional, once it is predicted to gain under 4 meV more in the first or 8 meV in the second, and that gain is counted. One that runs out of steps may have up to 50 meV left. The size correction (after Kumagai and Oba) uses a static permittivity of 8.5 to 9.5 by axis. Of two sites it is on the one that is lowest at a charge of +2, by 0.44 eV in PBEsol. Its other charges were started only there, and on another site its levels may differ.", "VASP then ran HSE06 on five of the defect's structures and on the perfect cell, with the atoms held. Those are the states that were stable in r²SCAN or might become so, and the hybrid hasn't tested any other charge. The valence-band top is the perfect cell's highest level, moved by r²SCAN's step from its k-point to the true top, and the gap of 4.0 eV is HSE06's by our DFT code.", "As the Fermi level rises through the gap, the defect's charge goes from +2 to +1, then 0. (+2/+1) lies 1.68 eV above the valence-band top and 2.35 eV below the conduction-band bottom. (+1/0) lies 1.85 eV above the valence-band top and 2.17 eV below the conduction-band bottom. No negative state was found to be stable in the gap (though the crossing (0/−2) lies only 0.11 eV inside the conduction band).", "Counting from the valence-band top, the study from r²SCAN's energies, in the same gap, has (+2/+1) at 1.64 eV; (+1/0) at 1.95 eV.", "At a charge of +2, it has 6 S at 2.34 to 2.44 Å, where Mg had 6 S at 2.56 to 2.61 Å. At a charge of +1, with one unpaired electron and 42% of the atoms' spin on one Si, it has 6 S at 2.45 to 2.51 Å, where Mg had 6 S at 2.56 to 2.61 Å. At a charge of 0, it has 6 S at 2.58 to 2.62 Å, where Mg had 6 S at 2.56 to 2.61 Å.", "The charge +1 is stable by only 0.09 eV, which is within this method's error, so it may not be stable at all. HSE06 often makes so wide a gap too narrow, by a few tenths of an eV or, in the widest, by over 2 eV, so levels may lie further from one edge or both than is given, and one just inside the true gap may be missed."]}, "run_times": {"this_property": ["Our DFT code, r²SCAN single point (28 atoms, 16 k-points): 14 s on 4 vCPUs (AMD EPYC).", "Our DFT code, HSE06 single point (28 atoms, 18 k-points): 57 s on 32 vCPUs (AMD EPYC).", "Our DFT code, r²SCAN single point with band energies (28 atoms, 40 k-points, bands at 4 k-points): 11 s on 16 vCPUs (AMD EPYC).", "Our DFT code, r²SCAN DFPT Γ-point phonons, permittivity and Born charges with their ground state (28 atoms, 16 k-points, further k-points of its own for the field's response): 87 s on 16 vCPUs (AMD EPYC).", "pydefect, finite-size charge corrections, 21 runs: 2 to 3 s each on 4 vCPUs, summing to 43 s.", "Its runs, timed or not, include those on the perfect crystal, and the semilocal search for the defect's structures."]}}